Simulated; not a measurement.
{"formula": "LaAgIn2", "space_group": "Cmcm", "property": "surface energy and work function", "of": {"face": "(0 1 0)", "termination": "La, with 2 In at 0.39 Å beneath it as cut"}, "method": {"name": "r²SCAN on a slab", "program": "dft", "known_error": "In our r²SCAN tests, work functions were 0.2 eV too low on average and up to 0.7 (37 faces of 16 crystals), and five elements' mean surface energies within 21% of measurement; compounds' are untested."}, "notes": ["The surface stress is rough: in our test on one face of a metal, it went from 0.8 to 1.9 N/m with the mesh and the thickness.", "The cut breaks 22.3 La–In (3.77 Å), 5.6 In–In (2.94 Å) and 5.6 La–Ag (3.29 Å) bonds per nm², for the two new faces together.", "The slab is bare and stoichiometric. A learned potential (PET-OMat) chose its cut and starting positions, from which r²SCAN relaxed it. A reconstruction may have been missed, and no other thickness was tried."], "structure": {"cell": {"a": 4.893, "b": 11.24, "c": 7.319}, "sites": [["La", "4c", 0, 0.0923, 0.25], ["Ag", "4c", 0, 0.7998, 0.25], ["In", "8f", 0, 0.3733, 0.0501]], "relaxed_in": "r²SCAN", "starting_structure": "a calculated one from the Alexandria database", "slab": {"atoms": 24, "thickness_A": 16.9, "surface_cell": {"a": 4.89, "b": 7.32, "gamma": 90.0}}}, "values": {"surface_energy_J_per_m2": 0.79, "work_function_eV": 3.24, "tensile_surface_stress_averaged_over_directions_N_per_m": 0.7, "outer_atoms_move_out_from_slab_middle_A": {"La": -0.12}}, "ground_state": {"method": "r²SCAN", "program": "dft", "energy_above_hull_meV_per_atom": 6, "magnetic_order": "none"}, "notes_on_the_results": {"notes": ["Another cut of this face gives 0.74 J/m²."]}, "run_times": {"this_property": ["The learned potential PET-OMat, first guess at the structure, which DFT may not use (8 atoms): 11 s on 4 vCPUs (AMD EPYC).", "The learned potential PET-OMat, screening and relaxations of candidate slabs, 3 runs (at most 112 atoms): from 37 s (1 face) to 2.4 min (13 faces) on 16 vCPUs (AMD EPYC), summing to 3.6 min.", "r²SCAN relaxation in a fixed cell, 5 runs (cell with vacuum): from 32 s (24 atoms, 40 k-points, 5 steps) to 1.9 min (32 atoms, 24 k-points, 5 steps) on 16 vCPUs (Intel Xeon), summing to 5.7 min.", "r²SCAN single point, 9 runs: from 10 s (8 atoms, 1,152 k-points) to 2.4 min (32 atoms, 54 k-points, cell with vacuum) on 16 vCPUs, summing to 7.7 min.", "Together these used 4.6 vCPU-hours.", "These runs were for 5 cuts of its faces together."]}}